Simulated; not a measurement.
{"step": "Hf(NH)F2* → HfNF2* + H*", "face": "HfN(100)", "about": "Part of a network of reactions for the thermal atomic layer deposition of HfN on itself. The slab was cut from the crystal at rev-vdW-DF2's lattice (a = 4.529 Å), and is 6.9 Å thick, with its lowest 50% of atoms held and Hf and N outermost. In rev-vdW-DF2 it had the lowest surface energy of 6 endings with the film's own formula, of 6 low-index faces that aren't polar, each in its smallest cell. In rev-vdW-DF2's tests of this slab with Cl, CO and an adatom, a finer k-mesh than the energies' moved an energy of adsorption by up to 0.02 eV (1.1%), a wider cell (where the site was the same) by 0.01 eV (0.6%), and more held layers by 0.07 eV (3.0%), where the percentages are of those energies' mean size. Its low work function can bring the program's warning of density in the vacuum, but 7.5 Å more vacuum moved the energies of NH₃, NH₂ and Br by at most 0.001 eV (0.1% of their binding). Vibrations are taken on a rigid slab, so by the reduced mass the stretch of a bond to one of its N, other than H's, can be a quarter or more too low.", "method": "Plane-wave PAW DFT in our DFT code. rev-vdW-DF2 made the structures and vibrations, from starts that learned potentials proposed, and r²SCAN+rVV10, optB88-vdW and RPBE are single points on those structures. optB88-vdW is close kin to rev-vdW-DF2, so their agreement shows little, and RPBE has no dispersion, so it binds large fragments too weakly. A star marks what is adsorbed. Each fragment is alone in its cell on a clean face, where a film that grows is crowded and rough. Energies are electronic, with no zero-point energy unless they say so. The slab is Hf40N40, with its lowest 40 atoms held, in a cell of 1.03 nm² by 25 Å, with a dipole correction. Its k-mesh is 2×2 shifted for structures and 3×3 for energies, which are extrapolated from a Gaussian smearing of 0.2 eV. Each energy had a search for lower electronic states. rev-vdW-DF2's also tested for a magnet, and the other methods have spin only where it found one. Wavenumbers are with the slab held still, so by the reduced mass the stretch of a bond to one of its atoms is too low, by up to about half where that atom is much the lighter. Reactants and products are each at their lowest found, and apart, from runs that aren't among those timed here. Atoms count as bonded within 1.22 times the sum of their covalent radii plus 0.1 Å, and hollows of different stacking aren't told apart.", "search": "The learned potential PET-MAD began 18 scans and 40 guesses with the bonds half made, and refined the lowest, which it also tried at 24 other places. Another learned potential climbed from 32 copies of the lowest tops. DFT tried 2 of the lowest paths, and a lower one may exist. Moves between sites and conformers are taken to be faster than the step. One calculator jumped between all these structures, which is the likely cause of any warning on its trajectory's energy.", "known_errors": ["Against 15 barriers of small molecules on Ru, Rh, Ir and NiAl, derived from measurements (three are those of functionals that match molecular beams, one of them RPBE), the mean absolute error was 0.41 eV (46% of the mean size) in rev-vdW-DF2, 0.50 (55%) in r²SCAN+rVV10, 0.35 (39%) in optB88-vdW and 0.16 (18%) in RPBE. On average rev-vdW-DF2 put the 7 from the gas 0.56 eV (77%) too low, the 5 splittings on the surface 0.29 eV (31%) too low and the 3 recombinations 0.28 eV (22%) too high. In rev-vdW-DF2, 29 differences between them of over 0.2 eV (0.87 on average) were 58% off, and 86% had the right sign. So rev-vdW-DF2 missed our pass mark (0.2 eV and 25%, with differences under 50% off and 85% right in sign). RPBE met it. Trends between faces are barely tested. No measured case had a halogen, a precursor or a large ligand, or was on Mo or a silicide.", "In all 26 whole reactions that were checked against tabulated enthalpies (of metal halides, carbonyls and RuO₄), all four methods put the way from the gaseous precursor to the film too far uphill, by a mean 1.6 to 1.9 eV a molecule (47% to 57% of the mean size). Their spread doesn't show this error, and how it's shared among the steps is unknown.", "A random 162 steps were searched again on PET-MAD alone, about three times as hard and from another seed. In rev-vdW-DF2 its top was over 0.1 eV lower (about 14% of a typical barrier) in 24, and that much higher in 11. Only 10 of the lower ones were converged saddles that lead to the products, and those were at most 0.5 eV lower.", "As a test of the program alone, VASP made r²SCAN+rVV10 single points on the same structures for 1099 steps of smaller fragments without spin. Its barriers differed from our DFT code's by a mean 0.004 eV (0.6% of their mean size), and by at most 0.03."], "outcome": "The top is a saddle that was converged on DFT's forces, with a negative curvature along its mode. DFT relaxations from its two sides gave the structures before and after it. Those could stop at 0.05 eV/Å, so either may be a shelf and no true minimum.", "top_above_the_reactants_eV": {"rev-vdW-DF2": 1.06, "r²SCAN+rVV10": 0.93, "optB88-vdW": 1.05, "RPBE": 1.31, "range": "0.38 eV, 35% of their mean size (0.13 eV without RPBE)"}, "reaction_energy_eV": {"rev-vdW-DF2": 0.15, "r²SCAN+rVV10": -0.08, "optB88-vdW": 0.02, "RPBE": 0.28, "range": "0.36 eV, 272% of their mean size (0.23 eV without RPBE)", "signs": "differ"}, "rates": {"about": "By transition-state theory, at kT/h over the highest in free energy of the top and the two sides, with no tunnelling, diffusion or count of equivalent paths. Where two fragments meet, a constant is per site, and is to be multiplied by both coverages. The adsorbate's atoms vibrate harmonically on a rigid slab, with imaginary modes and those under 50 cm⁻¹ raised to that, which understates the entropy of what is loosely bound.", "°C": [200, 300, 400], "forward": {"rev-vdW-DF2_zero_point_change_to_the_top_eV": -0.12, "rev-vdW-DF2_prefactor_over_the_top_at_300_°C_per_s": "9.9e+11", "log10_rate_constant_per_s": {"rev-vdW-DF2": [2.0, 3.7, 5.0], "r²SCAN+rVV10": [3.4, 4.9, 6.0], "optB88-vdW": [2.1, 3.8, 5.0], "RPBE": [-0.6, 1.6, 3.2], "range": [4.0, 3.3, 2.8], "range_without_RPBE": [1.4, 1.2, 1.0]}}, "backward": {"rev-vdW-DF2_zero_point_change_to_the_top_eV": -0.02, "rev-vdW-DF2_prefactor_over_the_top_at_300_°C_per_s": "9.0e+12", "log10_rate_constant_per_s": {"rev-vdW-DF2": [3.4, 5.1, 6.3], "r²SCAN+rVV10": [2.3, 4.2, 5.5], "optB88-vdW": [2.1, 4.0, 5.4], "RPBE": [2.2, 4.1, 5.4], "range": [1.3, 1.1, 0.9], "range_without_RPBE": [1.3, 1.1, 0.9]}}}, "in_rev-vdW-DF2": {"apart": {"Hf(NH)F2*": "Hf to 4 Hf and 1 N; F to 1 Hf; N to 1 Hf", "HfNF2*": "Hf to 4 Hf and 1 N; F to 1 Hf (×2); N to 1 Hf", "H*": "H to 1 Hf"}, "along_the_path": {"before": {"eV_against_the_top_on_the_structures_mesh": -0.91, "parting_N4–H5_Å": 1.02, "bonded": "Hf to 4 Hf and 1 N; F to 1 Hf (×2); N to 1 Hf"}, "top": {"eV_against_the_top_on_the_structures_mesh": 0.0, "parting_N4–H5_Å": 1.39, "bonded": "Hf to 4 Hf and 1 N; F to 1 Hf (×2); N to 1 Hf"}, "after": {"eV_against_the_top_on_the_structures_mesh": -1.71, "parting_N4–H5_Å": 2.9, "bonded": "Hf to 4 Hf and 1 N; F to 1 Hf (×2); N to 1 Hf; H to 1 Hf"}}, "at_the_top": {"bonds_to_the_slab_Å": {"Hf1–N(s)": [2.1], "Hf1–Hf(s)": [3.06, 3.14, 3.23, 3.25], "F2–Hf(s)": [2.13], "F3–Hf(s)": [2.15], "N4–Hf(s)": [2.08]}, "own_bonds_Å": {"Hf1–F2": 2.23, "Hf1–F3": 2.16, "Hf1–N4": 1.92, "Hf1–H5": 1.97}, "bader_charge_e": -1.21, "bader_charges_e": {"Hf1": 1.9, "F2": -0.8, "F3": -0.79, "N4": -1.35, "H5": -0.17}, "work_function_eV": {"clean": 2.87, "with_it": 3.46}, "d_band_centre_of_the_bonded_atoms_when_clean_eV": 1.44, "largest_move_of_a_slab_atom_Å": 0.29, "wavenumbers_cm-1": "1296i 79 105 135 150 180 225 285 306 351 366 515 743 780 1490", "structure_Å": "Hf1 0.00 0.00 2.12; F2 2.02 -0.95 2.09; F3 1.20 1.80 2.09; N4 -1.86 0.50 2.11; H5 -1.75 -0.88 1.99; Hf(s) 1.15 2.11 -0.04; Hf(s) 2.20 -1.06 -0.03; Hf(s) -2.06 1.05 0.12; Hf(s) -0.96 -2.10 -0.02; N(s) 0.12 0.03 0.02"}}, "run_times": ["a search for a fragment's poses with the learned potential PET-MAD (85 atoms): 394 s on 16 vCPUs (AMD EPYC).", "a search for a step's saddles with the learned potential PET-MAD (85 atoms): 765 s on 16 vCPUs (AMD EPYC).", "rev-vdW-DF2 search for a saddle and its ends in our DFT code, with the learned potential PET-MAD choosing the steps (85 atoms): 1,121 s on 16 vCPUs (AMD EPYC).", "rev-vdW-DF2 relaxation of a slab in our DFT code (80 atoms): 41 s on 16 vCPUs (AMD EPYC).", "rev-vdW-DF2 single point on a slab in our DFT code, with a search for lower electronic states, 3 runs (80 to 85 atoms): 50 to 687 s each on 16 vCPUs (AMD EPYC, Intel Xeon).", "r²SCAN+rVV10 single point on a slab in our DFT code, with a search for lower electronic states, 2 runs (80 to 85 atoms): 185 to 445 s each on 16 vCPUs (AMD EPYC, Intel Xeon).", "optB88-vdW single point on a slab in our DFT code, with a search for lower electronic states, 2 runs (80 to 85 atoms): 68 to 213 s each on 16 vCPUs (AMD EPYC, Intel Xeon).", "RPBE single point on a slab in our DFT code, with a search for lower electronic states, 2 runs (80 to 85 atoms): 60 to 89 s each on 16 vCPUs (AMD EPYC, Intel Xeon).", "searches for saddles and their ends with a learned potential, and not DFT (85 atoms): 12 s on one shared H100.", "rev-vdW-DF2 force constants of an adsorbate by finite differences in our DFT code (85 atoms): 1,417 s on 16 vCPUs (Intel Xeon)."]}